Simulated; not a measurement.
{"film": "amorphous In–Ga–Zn oxide (In:Ga:Zn = 3:2:1)", "defect": "an oxygen vacancy", "series": "Oxygen vacancies in amorphous In–Ga–Zn oxide (In:Ga:Zn = 3:2:1), from site to site", "method": "Plane-wave PAW DFT in our DFT code, at the one k-point (¼, ¼, ¼) and at the film's own fixed lattice. r²SCAN found the structures, with the middle of a smooth cutoff at 330 eV in the searches and then at 540 eV. HSE06, DD-PBE0 and HISS are single points at those structures, at 510 eV. DD-PBE0 has 1/ε∞ = 0.267 of exact exchange, by the film's calculated ε∞, and HISS is a double range-separated hybrid. An even number of electrons was relaxed without spin, and then tested for a lower magnetic state in r²SCAN, but in the hybrids only at saddles with a narrow gap. \"HSE06, relaxed\" is no single point, but has each structure converged again in HSE06. At each charge DFT relaxed starting structures about the site, and for a full shell that stayed there a learned potential proposed more. The lowest form at the site was taken, which needn't be the lowest in the cell. Where hops were searched, it then settled, step by step, into any lower minimum that it reaches with its electrons kept, either over less than 0.2 eV or, if that minimum is no hop away, by a way no higher than its lowest hop. Values are for the settled form unless they say otherwise. A vacancy lies at that O site of the perfect film which is left over when all O are matched to those by the least movement, so it can move while trapped electrons stay on some of the same metals. An ionised one often settles at another site, and its main level then includes that move. Annealing, which wasn't done, would let an ionised one find lower sites and the glass close up further about it, and so raise its levels. A formation energy has the Fermi level at the conduction edge, counts O from ½O₂ and H from ½H₂ at rest, and has Kumagai and Oba's correction for a charge's images. A level (q/q′) is the Fermi level at which those charges tie. Levels are counted from the same method's conduction edge in the perfect cell, with its atoms at rest, so a negative one is in the gap and a positive one in the band. That edge is at Γ, from a 2×2×2 mesh. Electrons that spread over more than a quarter of the atoms are the band's, and give no value. Atoms' shares and charges, lengths and harmonic wavenumbers are r²SCAN's. A free energy adds the ideal gas and three modes for each atom that comes or goes, and no other change in the film's vibrations or edges. To see whether the glass itself had relaxed, each full shell's form was undone, with any missing O put back in the best of up to 25 holes. A form one hop away wasn't, and may include such a gain. It's the end of one of the lowest few hops, and others may end lower. In, Ga and Zn count as bonded to O within 2.65, 2.35 and 2.5 Å, and to H within 2.45, 2.2 and 2.25. A bond to O is broken or made if it passes that by 0.15 Å on both sides. Coordinates are in Å from the O, the vacant site, the H or the middle of two H.", "film's_making": "The film is modelled by 8 cubic, periodic and stoichiometric cells of 174 atoms, with no surface and no hydrogen of their own. A learned potential cooled each from a melt, at 10 K/ps from 1,900 to 700 K, at no pressure. r²SCAN relaxed the cells to zero pressure, though a cube keeps a shear stress of about 1 GPa, and aged them: it put a vacancy (neutral, and +2) or a proton at each O, or a hydride beside each metal atom, relaxed, undid that and relaxed again, and kept any form that was over 0.04 eV lower with no O–O or metal–metal bond. A wider search can still find lower ones. A sputtered or ALD film isn't made so, and its structure may differ.", "known_errors": "At 34 sites r²SCAN's search was repeated with twice the effort and another seed. Of their 60 forms, 49 kept their energy within 0.05 eV. Seven came out lower, by up to 0.4 eV (about 30% of r²SCAN's gap), and four higher, by up to 0.75. Forms in five compositions were relaxed again in cells eight times as large, in r²SCAN at the lower cutoff and with no new search. Some bare vacancies then gave their electrons to the band, and fell by 0.4 to 1.5 eV (30% of r²SCAN's gap or more), so the small cell can hold forms that a film wouldn't. They were all three neutral ones whose filled level lay within 0.3 eV of the conduction edge, three of 13 from there to 0.7, and seven of nine at +1 within 0.6, but none of 13 deeper forms. With electrons kept at the defect, 39 levels moved by 0.05 eV (root mean square; 4% of that gap), and 81 formation energies by 0.06, but 20 others, in which more than five atoms move over 0.5 Å, by 0.18 (15%). At the same structures, 16 r²SCAN levels differed in VASP by 0.04 eV, and 40 formation energies by 0.07 (root mean squares; 3 and 5% of the gap). From each method's conduction edge, 29 levels lay on average 0.57 eV higher in r²SCAN than in the RPA with G₀W₀'s edge, and 0.40 higher in HSE06 (19 and 14% of G₀W₀'s gap). DD-PBE0's and HISS's differed from the RPA's by 2 and 5% of it (root mean squares), though their gaps are 17% wider. Where the ionised vacancy barely stays at its site, how far it settles depends on the search. ", "lab_check": "We found no measured thermodynamic level or formation energy of this defect in an amorphous film, so those and their trends with composition are unchecked. In crystalline ZnO, each method makes the vacancy deep, with no stable +1 charge, as is observed. Its filled level's depth there was 32% (1.0 eV) less than its absorption peak's energy in HSE06, which misses our bar of 0.8 eV, and 9 to 11% less in DD-PBE0 and HISS. With no bar set, 53 neutral vacancies' filled levels in amorphous InGaZnO₄ were compared with the mean optical depths of states in two sorts of transistor, which were put down to vacancies only by comparison with DFT. On average HSE06's were 17 and 31% too shallow, DD-PBE0's 36 and 13% too deep, and HISS's within 15%. HSE06's gap of amorphous InGaZnO₄ is 21% under measured ones, and DD-PBE0's and HISS's are 8 to 9% over.", "cell": {"atoms": "In36 Ga24 Zn12 O102", "side_Å": 12.99, "film's_density_g/cm³": 6.15}, "site": "cell 3, site 118 (In2Ga2), an O that was chosen at random, apart from its cell's others", "that_O_in_the_perfect_film": {"its_metals_(and_how_many_O_each_has)": "Ga at 1.85 Å (4 O), Ga at 1.97 Å (5 O), In at 2.25 Å (6 O), In at 2.63 Å (6 O)", "Bader_charge_e": -1.32, "electron's_potential_energy_over_the_mean_at_O_eV": -0.63, "atoms_within_3.5_Å_xyz": "O 0.00 0.00 0.00; Ga 1.27 -1.17 -0.68; Ga -1.19 0.85 -1.32; In 0.94 0.94 1.82; In -1.98 -0.66 1.61; O -1.05 1.15 2.36; O -2.82 0.24 -0.09; O 1.21 -2.67 0.38; O -1.51 2.54 -0.67; O 1.02 -1.51 -2.44; O 2.04 2.31 -0.12; O 0.19 1.72 -2.56; O 2.93 -0.33 -0.95; O -1.84 -0.17 -2.73; O 1.33 -0.83 2.98; O -1.97 -2.72 0.94"}, "cell's_gap_eV": {"r²SCAN": 1.45, "HSE06": 2.5, "DD-PBE0": 3.36, "HISS": 3.44, "HSE06, relaxed": 2.59}, "calculated_static_permittivity_in_the_correction": 14.0, "charges": [{"charge": "+2", "starting_structures": "29, of which 8 went to another place or bonding", "has_settled_at_another_O_site": {"its_metals_(and_how_many_O_each_has)": "Ga at 1.96 Å (5 O), Zn at 1.97 Å (4 O), Zn at 2.04 Å (5 O), In at 2.32 Å (6 O)", "Bader_charge_e": -1.3, "electron's_potential_energy_over_the_mean_at_O_eV": 0.58}, "from_the_chosen_site_Å": 6.62, "film's_change": {"furthest_move": "O by 3.01 Å", "move_over_0.5_Å": "4 O and 1 Zn", "bonds_broken": "4 In–O, 2 Ga–O and 3 Zn–O", "bonds_made": "4 In–O, 3 Ga–O and 1 Zn–O"}, "atoms_within_3.5_Å_xyz": "Zn -0.58 -0.27 2.19; Ga -1.92 1.22 -0.16; O -2.13 -0.24 0.91; O 1.28 1.28 -1.62; O -0.50 2.37 0.41; Zn 0.36 -2.34 -0.72; O 1.32 0.40 2.06; In 1.69 1.94 0.63; O 2.21 -1.75 -0.22; O -1.52 1.37 -1.98; Zn 2.69 -0.32 -1.47; O 0.75 -1.80 -2.49; O -1.38 -2.91 -0.36; In 0.59 0.08 -3.32; O -0.21 -2.20 2.60; In 0.00 2.97 -1.76", "formation_energy_eV": {"r²SCAN": 1.81, "HSE06": 1.92, "DD-PBE0": 2.68, "HISS": 2.88, "HSE06, relaxed": 2.0}, "of_which_the_images'_correction_in_r²SCAN_eV": 0.37, "formation_energy_at_the_chosen_site,_before_it_settles_eV": {"r²SCAN": 3.38, "HSE06": 3.43, "DD-PBE0": 4.17, "HISS": 4.32, "HSE06, relaxed": 3.54}}, {"charge": "+1", "starting_structures": "5, of which 2 gave electrons to the conduction band", "trapped_electrons": {"of_the_highest_filled_level": "Ga with 3 O has 23% (and gains 0.42 e), In with 4 O has 14% (and gains 0.27 e)", "closest_of_those_metals": "Ga–In at 2.95 Å, against 3.29 in the perfect film"}, "has_settled_at_another_O_site": {"its_metals_(and_how_many_O_each_has)": "Ga at 1.81 Å (4 O), Zn at 1.95 Å (4 O), In at 2.18 Å (6 O)", "Bader_charge_e": -1.31, "electron's_potential_energy_over_the_mean_at_O_eV": 0.01}, "from_the_chosen_site_Å": 3.04, "film's_change": {"furthest_move": "O by 1.84 Å", "move_over_0.5_Å": "1 O and 1 Ga", "bonds_broken": "2 In–O and 1 Zn–O", "bonds_made": "2 Ga–O"}, "trapped_electrons'_Kohn–Sham_level_eV": {"r²SCAN": -0.8, "HSE06": -1.43, "DD-PBE0": -2.23, "HISS": -2.11, "HSE06, relaxed": -1.38}, "formation_energy_eV": {"r²SCAN": 4.39, "HSE06": 4.36, "DD-PBE0": 4.77, "HISS": 5.1, "HSE06, relaxed": 4.4}, "of_which_the_images'_correction_in_r²SCAN_eV": 0.07}, {"charge": "0", "starting_structures": "32, of which 3 went to another place or bonding and 5 gave electrons to the conduction band", "trapped_electrons": {"of_the_highest_filled_level": "Ga with 3 O has 18% (and gains 0.58 e), In with 3 O has 16% (and gains 0.60 e)", "closest_of_those_metals": "Ga–In at 2.63 Å, against 3.29 in the perfect film"}, "has_settled_at_another_O_site": {"its_metals_(and_how_many_O_each_has)": "Ga at 1.81 Å (4 O), Zn at 1.95 Å (4 O), In at 2.18 Å (6 O)", "Bader_charge_e": -1.31, "electron's_potential_energy_over_the_mean_at_O_eV": 0.01}, "from_the_chosen_site_Å": 3.04, "film's_change": {"furthest_move": "O by 1.74 Å", "move_over_0.5_Å": "4 O and 1 Ga", "bonds_broken": "3 In–O and 1 Zn–O", "bonds_made": "1 In–O and 2 Ga–O"}, "atoms_within_3.5_Å_xyz": "O -1.03 0.94 1.05; Zn -2.06 -0.23 -0.21; O 1.14 -0.79 -1.65; In 1.45 1.29 -1.30; Ga 0.20 0.68 2.38; O 1.80 1.15 1.38; Ga 1.02 -2.34 -0.54; O -1.89 -0.56 -2.16; O 2.06 -1.90 0.90; O 0.13 -1.14 2.84; O -2.35 -1.76 0.92; O -0.57 -2.90 -1.18; Zn -0.25 -1.19 -3.00; O -0.09 1.92 -2.60; Ga -2.17 2.41 0.80; O -2.97 1.48 -0.57", "trapped_electrons'_Kohn–Sham_level_eV": {"r²SCAN": -1.0, "HSE06": -1.68, "DD-PBE0": -2.48, "HISS": -2.32, "HSE06, relaxed": -1.75}, "formation_energy_eV": {"r²SCAN": 3.92, "HSE06": 3.63, "DD-PBE0": 3.67, "HISS": 4.01, "HSE06, relaxed": 3.62}, "formation_energy_at_the_chosen_site,_before_it_settles_eV": {"r²SCAN": 3.96, "HSE06": 3.66, "DD-PBE0": 3.69, "HISS": 4.0, "HSE06, relaxed": 3.66}}], "level_(+2/0)_from_the_conduction_edge_eV": {"r²SCAN": 1.06, "HSE06": 0.86, "DD-PBE0": 0.5, "HISS": 0.56, "HSE06, relaxed": 0.81}, "stable_charge_at_the_conduction_edge,_before_any_hop": {"r²SCAN": "+2", "HSE06": "+2", "DD-PBE0": "+2", "HISS": "+2", "HSE06, relaxed": "+2"}, "those_methods_agree_on_it": true, "levels_with_every_charge_at_the_chosen_site_eV": {"(+2/0)": {"r²SCAN": 0.29, "HSE06": 0.12, "DD-PBE0": -0.24, "HISS": -0.16, "HSE06, relaxed": 0.06}}, "note_on_the_runs": "A run of rough relaxations has up to four, with the time of all and the steps of the longest.", "run_times": ["rough r²SCAN relaxations of a search, in our DFT code, 39 runs (173 to 174 atoms): 66 to 996 s each on 8 vCPUs (AMD EPYC, Intel Xeon).", "relaxations with a learned potential, and not DFT, 2 runs (173 atoms): 7 s each on one shared H100.", "rough r²SCAN relaxations of a search, in our DFT code, 13 runs (173 to 174 atoms): 116 to 1,378 s each on 4 vCPUs (AMD EPYC, Intel Xeon).", "r²SCAN relaxation and single point, in our DFT code, 6 runs (173 to 174 atoms): 168 to 440 s each on 8 vCPUs (AMD EPYC, Intel Xeon).", "single points in HSE06, DD-PBE0, HISS, with the search for lower states, in our DFT code, 5 runs (173 atoms): 43 to 165 s each on one H100.", "HSE06 relaxation and single point, in our DFT code, 5 runs (173 atoms): 27 to 77 s each on one H100.", "the molecule O₂ in each method, in our DFT code (2 atoms): 291 s on 8 vCPUs (AMD EPYC).", "r²SCAN force constants by finite differences, in our DFT code (174 atoms): 179 s on 8 vCPUs (AMD EPYC).", "single points in HSE06, DD-PBE0, HISS, with the search for lower states, in our DFT code (174 atoms): 47 s on one H200.", "HSE06 relaxation and single point, in our DFT code (174 atoms): 20 s on one H200.", "single points in r²SCAN, HSE06, DD-PBE0, HISS, with the search for lower states, in our DFT code (174 atoms): 126 s on one H200.", "single points in HSE06, with the search for lower states, in our DFT code (174 atoms): 36 s on one H200."]}